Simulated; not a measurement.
{"formula": "Li2FeO3", "space_group": "C2", "property": "Bader charges", "method": {"name": "r²SCAN+U (U = 2.5 eV on Fe), with Bader's analysis of the density", "program": "our DFT code", "known_error": "In our tests on over 100 crystals, our DFT code's and VASP's mean charges of an element differed by 0.01 e in the median, and by about 0.3 e at most, in perchlorates, where our DFT code's match a calculation with all the electrons."}, "notes": ["Sites are numbered by element in the order of the structure's list, and are given only where an element's atoms differ by 0.05 e or more.", "A Bader charge is not an oxidation state: in a salt it's usually smaller, and in an alloy it also counts how the atoms share the space.", "Our own script averages the atoms' charges, and gives any maximum of the density on a bond between two like atoms of a non-metal or metalloid to those atoms.", "The remaining notes are on the crystal's structure and ground state.", "In our tests on oxides, the gap in r²SCAN with a U missed measured ones by 0.5 eV on average, and was about as often too wide as too narrow.", "r²SCAN+U can choose the wrong magnetic order, or give one to a crystal that really has none."], "structure": {"cell": {"a": 5.009, "b": 8.672, "c": 5.01, "beta": 109.6}, "sites": [["Li", "2a", 0, 0, 0], ["Li", "2a", 0, 0.3179, 0], ["Li", "2a", 0, 0.6439, 0], ["Li", "2b", 0, 0.4848, 0.5], ["Fe", "2b", 0, 0.1524, 0.5], ["Fe", "2b", 0, 0.8191, 0.5], ["O", "4c", 0.22, 0.9945, 0.7313], ["O", "4c", 0.2322, 0.1579, 0.2771], ["O", "4c", 0.2382, 0.3011, 0.7287]], "relaxed_in": "r²SCAN+U (U = 2.5 eV on Fe)", "starting_structure": "a calculated one from the Materials Project"}, "values": {"mean_charges_e": {"Li": 0.9, "Fe": 1.94, "O": -1.25}, "charges_of_unlike_sites_e": {"Fe1": 1.98, "Fe2": 1.9}, "mean_basin_volumes_Å3": {"Li": 2.9, "Fe": 6.8, "O": 12.9}}, "ground_state": {"method": "r²SCAN+U", "program": "our DFT code", "energy_above_hull_meV_per_atom": 0, "magnetic_order": "antiferromagnetic"}, "run_times": {"this_property": ["Our DFT code, r²SCAN+U single point with Bader charges (24 atoms, 256 k-points, spin-polarised): 86 s on 16 vCPUs (Intel Xeon)."]}}